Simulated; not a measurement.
{"formula": "Cu2SiS3", "space_group": "Cc", "property": "elastic stiffness", "method": {"name": "r²SCAN, from the stresses under strains of about 1% with the atoms relaxed, at 0 K", "program": "dft", "known_error": "In our tests of r²SCAN on semiconductors and insulators without moments, the bulk modulus was typically 6% from the measured one (167 crystals), and the shear modulus 4%, mostly too high (57)."}, "notes": ["The constants are the independent ones, in Voigt's notation, with x along a and y in the plane of a and b.", "The first three moduli are a polycrystal's, as Hill's means of Reuss's and Voigt's bounds, and they give the sound speeds and the Debye temperature. The hydrostatic bulk modulus is a single crystal's, in the limit of zero pressure. The minimum conductivity is Cahill's estimate of what vibrations alone would carry in the same solid fully disordered, at high temperature, and isn't the crystal's.", "An elastically stable crystal can still have unstable vibrations.", "The remaining notes are on the crystal's structure and ground state.", "A crystal with this formula and space group has been made, but this one began from another, predicted structure, and needn't have the same arrangement of atoms.", "r²SCAN puts Cu's and Ag's filled d levels too high, so such a compound's gap is typically 0.6 to 1.1 eV too narrow, and can close."], "caution": "The crystal's structure or ground state is in some doubt; see the notes after the results.", "structure": {"cell": {"a": 6.308, "b": 11.103, "c": 6.289, "beta": 71.7}, "sites": [["Cu", "4a", -0.0003, 0.0874, -0.0027], ["Cu", "4a", 0, 0.2549, 0.5], ["Si", "4a", 0.0215, 0.4152, 0.9771], ["S", "4a", 0.3716, 0.4158, 0.8803], ["S", "4a", 0.3868, 0.0757, 0.8526], ["S", "4a", 0.3821, 0.2387, 0.3797]], "relaxed_in": "r²SCAN", "starting_structure": "a calculated one from the Open Quantum Materials Database"}, "values": {"bulk_modulus_GPa": 88.5, "shear_modulus_GPa": 39.5, "young_modulus_GPa": 103, "poisson_ratio": 0.31, "elastically_stable": true, "elastic_constants_GPa": {"C11": 152, "C12": 60.2, "C13": 51.9, "C22": 157, "C23": 53.7, "C33": 156, "C44": 35.1, "C55": 32.8, "C66": 42.9, "C15": -12.6, "C25": 14.4, "C35": 1.1, "C46": 12.7}, "density_g_per_cm3": 3.99, "hydrostatic_bulk_modulus_GPa": 88.5, "bulk_modulus_bounds_GPa": [88.5, 88.5], "shear_modulus_bounds_GPa": [36.8, 42.1], "universal_anisotropy_index": 0.72, "bulk_over_shear_modulus": 2.24, "young_moduli_along_x_y_z_GPa": [112, 115, 130], "linear_compressibilities_along_x_y_z_per_TPa": [3.8, 3.6, 3.9], "longitudinal_sound_speed_km_per_s": 5.95, "transverse_sound_speed_km_per_s": 3.14, "mean_sound_speed_km_per_s": 3.52, "debye_temperature_K": 404, "minimum_lattice_thermal_conductivity_W_per_m_K": 1.0}, "measured": ["Measured: density 3.63 g/cm³ (low-temperature)."], "ground_state": {"method": "r²SCAN", "program": "dft", "energy_above_hull_meV_per_atom": 6, "magnetic_order": "none"}, "notes_on_the_results": {"notes": ["The remaining notes are on the crystal's structure and ground state.", "The crystal's relaxation moved far from the starting structure."]}, "run_times": {"this_property": ["r²SCAN relaxation in a fixed cell for the elastic constants, 9 runs (12 atoms, 96 k-points): from 14 s (4 steps) to 25 s (5 steps) on 16 vCPUs (AMD EPYC), summing to 2.9 min."]}}